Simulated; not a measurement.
{"material": "Au(111) on NaCl(110) (rock salt structure)", "family": "metal films on oxides and halides", "design": {"metal": "Au(111)", "substrate": "NaCl(110)"}, "interface": "Au(111) on NaCl(110) (rock salt structure)", "metal_structure": "fcc", "model": "A clean film on a clean face, at 0 K. It is strained to a common cell with at least six of its atoms to a layer, and never to a smaller one or a multiple of that, even where the two lattices match, so it usually meets the face at many different sites. The work of adhesion is the work to part them, or twice the metal's surface energy if that is less. The contact angle follows from it by the Young–Dupré equation.", "method": "r²SCAN+rVV10 with PAW at 450 eV, in the DFT code. The learned potential PET-MAD searched for the face's reconstruction and the film's placing, and DFT relaxed the lowest that it found, with the ceramic's lower half held and the film's outer layers rigid. There is no dipole correction. Each material's crystal and surface energy, and an insulator's band edges, were calculated once beforehand, and aren't among this design's timed runs.", "check_against_measurements": {"summary": "The work of adhesion was compared with published wetting, mostly read at second hand (Harding 1970, Ogino 1973, Li 1992, Gladkikh 2015, and others). Nearly all is of liquid drops, whose works were divided by 0.78, the median ratio of the liquids' measured tensions to the calculated surface energies. On 46 pairs, changes were 0.73 J/m² off, against 0.84 for predicting none, but changes of substrate alone were no better than predicting none, and Fe, Co and Ni on silica came out about 1 J/m² too low. So the least change is supported only for a change of metal. A single contact angle, fitted to all pairs, does better, at 0.60. Pairs that reacted in the laboratory were left out, though some are allowed here, such as Ti on MgO. The angle was not scored, and the height and the barrier are unchecked. Three pairs that were found later, on Y₂O₃ and BaTiO₃, were missed by 0.4 to 0.6 J/m², and leave those figures nearly as they are. Only 16 of the listed crystals were compared, so the rest are unchecked, as are films of Sb, Bi and compounds.", "properties": {"work of adhesion": {"bar": "missed, with an error in a change of 0.73 J/m² where at most 0.45 was allowed, and 73% of signs right where 80% were needed", "least_change_taken_as_resolved": "0.8 J/m²"}}, "failed": {"a work of adhesion's change between two substrates": "an error in a change of 0.68 J/m², against a bar of 0.45 and 0.60 for predicting no change"}}, "work_of_adhesion_J_per_m2": 0.48, "work_to_part_J_per_m2": 0.48, "work_to_part_before_sides_relax_J_per_m2": 0.49, "work_to_part_by_PET_MAD_J_per_m2": 0.2, "given_back_as_sides_relax_J_per_m2": {"film": 0.0, "ceramic": 0.01}, "contact_angle_degrees": 128, "metal_surface_energy_J_per_m2": 1.22, "ceramic_surface_energy_mean_of_both_faces_J_per_m2": 0.47, "first_layer_above_highest_ceramic_atom_angstrom": 2.88, "first_layer_to_nearest_ceramic_atom": {"Au–Na": {"least_angstrom": 3.06, "mean_angstrom": 3.51, "film_atoms": 18, "film_atoms_near_the_least": 7, "near_means_within_angstrom": 0.35}, "Au–Cl": {"least_angstrom": 2.83, "mean_angstrom": 3.49, "film_atoms": 18, "film_atoms_near_the_least": 5, "near_means_within_angstrom": 0.35}}, "in_the_top_angstrom_of_a_cell_of_the_bare_face": "1 Cl and 1 Na", "area_angstrom2": 131.5, "film_principal_strains": [0.0316, -0.0272], "angle_as_laid_between_film_shortest_in_plane_bond_and_face_shortest_repeat_degrees": 18.1, "k_mesh": [3, 2, 1], "electron_barrier_with_HSE06_edges_eV": 3.55, "ceramic_HSE06_gap_on_its_mesh_eV": 6.65, "barrier_range_over_the_middle_atoms_eV": 0.25, "barrier_definition": "The bulk's HSE06 conduction edge, lined up on the electrostatic potential at the slab's middle atoms, less the slab's r²SCAN+rVV10 Fermi level. The range is the span of those atoms' line-ups. That span is between single sites of a thin, relaxed slab, and isn't the mean's error. In 173 test designs the innermost atoms alone moved the mean by at most about 0.25 eV.", "bulk_HSE06_and_r2SCAN_edges_seconds_on_16_CPUs": 3, "structure_relaxed_by_PET_MAD": {"cell_angstrom": [[-7.873, 0.0, 0.0], [-3.937, -16.702, 0.0], [0.0, 0.0, 29.068]], "elements": ["Na", "Na", "Na", "Na", "Na", "Na", "Cl", "Cl", "Cl", "Cl", "Cl", "Cl", "Na", "Na", "Na", "Na", "Na", "Na", "Cl", "Cl", "Cl", "Cl", "Cl", "Cl", "Na", "Na", "Na", "Na", "Na", "Na", "Cl", "Cl", "Cl", "Cl", "Cl", "Cl", "Na", "Na", "Na", "Na", "Na", "Na", "Cl", "Cl", "Cl", "Cl", "Cl", "Cl", "Na", "Na", "Na", "Na", "Na", "Na", "Cl", "Cl", "Cl", "Cl", "Cl", "Cl", "Au", "Au", "Au", "Au", "Au", "Au", "Au", "Au", "Au", "Au", "Au", "Au", "Au", "Au", "Au", "Au", "Au", "Au", "Au", "Au", "Au", "Au", "Au", "Au", "Au", "Au", "Au", "Au", "Au", "Au", "Au", "Au", "Au", "Au", "Au", "Au", "Au", "Au", "Au", "Au", "Au", "Au", "Au", "Au", "Au", "Au", "Au", "Au", "Au", "Au", "Au", "Au", "Au", "Au", "Au", "Au", "Au", "Au", "Au", "Au", "Au", "Au", "Au", "Au", "Au", "Au", "Au", "Au", "Au", "Au", "Au", "Au"], "positions_angstrom": [[-5.91, -8.346, 5.679], [-5.91, -2.779, 5.679], [-1.974, -8.346, 5.679], [-1.974, -2.779, 5.679], [-5.91, -13.913, 5.679], [-9.847, -13.913, 5.679], [-5.898, -11.135, 5.5], [-5.898, -5.568, 5.5], [-9.835, -11.135, 5.5], [-1.961, -5.568, 5.5], [-1.961, -0.0, 5.5], [-5.898, -0.0, 5.5], [-7.864, -11.132, 7.423], [-7.864, -5.565, 7.423], [-3.927, -11.132, 7.423], [-3.927, -5.565, 7.423], [-7.864, -16.699, 7.423], [-11.8, -16.699, 7.423], [-7.873, -8.351, 7.505], [-7.873, -2.783, 7.505], [-3.937, -8.351, 7.505], [-3.937, -2.783, 7.505], [-7.873, -13.918, 7.505], [-3.937, -13.918, 7.505], [-5.905, -8.351, 9.481], [-5.905, -2.784, 9.481], [-1.968, -8.351, 9.481], [-1.968, -2.784, 9.481], [-5.905, -13.918, 9.481], [-9.842, -13.918, 9.481], [-5.905, -11.134, 9.481], [-5.905, -5.567, 9.481], [-9.842, -11.134, 9.481], [-1.968, -5.567, 9.481], [-1.968, 0.0, 9.481], [-5.905, 0.0, 9.481], [-7.873, -11.136, 11.488], [-7.875, -5.566, 11.484], [-3.936, -11.137, 11.481], [-3.931, -5.562, 11.479], [-7.87, -16.697, 11.487], [-3.932, -16.697, 11.48], [-7.872, -8.349, 11.48], [-7.875, -2.787, 11.479], [-3.933, -8.347, 11.476], [-3.938, -2.784, 11.48], [-7.878, -13.916, 11.484], [-3.94, -13.917, 11.482], [-5.891, -8.366, 13.364], [-5.915, -2.768, 13.368], [-1.968, -8.334, 13.379], [-1.97, -2.791, 13.386], [-5.919, -13.925, 13.389], [-9.845, -13.915, 13.388], [-5.901, -11.139, 13.419], [-5.898, -5.567, 13.447], [-9.849, -11.133, 13.43], [-1.968, -5.565, 13.412], [-1.956, -0.005, 13.414], [-5.901, 0.009, 13.425], [-3.053, -4.522, 16.344], [-8.081, -3.58, 16.334], [-5.226, -2.664, 16.377], [-3.707, -7.325, 16.338], [-8.738, -6.386, 16.336], [-5.896, -5.46, 16.324], [-4.366, -10.075, 16.351], [-9.389, -9.158, 16.365], [-6.577, -8.251, 16.381], [-5.013, -12.882, 16.344], [-10.061, -11.958, 16.336], [-7.212, -11.034, 16.346], [-5.664, -15.658, 16.339], [-10.719, -14.733, 16.356], [-7.859, -13.808, 16.32], [-6.349, -18.456, 16.359], [-11.359, -17.531, 16.349], [-8.51, -16.579, 16.345], [-4.714, -4.265, 18.784], [-1.866, -3.331, 18.801], [-6.898, -2.397, 18.805], [-5.364, -7.032, 18.782], [-2.522, -6.108, 18.783], [-7.548, -5.183, 18.76], [-6.022, -9.825, 18.804], [-3.185, -8.896, 18.804], [-8.215, -7.962, 18.812], [-6.677, -12.604, 18.789], [-3.832, -11.679, 18.777], [-8.863, -10.753, 18.78], [-7.338, -15.39, 18.779], [-4.501, -14.467, 18.798], [-9.52, -13.528, 18.786], [-7.989, -18.169, 18.804], [-5.145, -17.244, 18.784], [-10.176, -16.312, 18.788], [-6.376, -3.968, 21.201], [-3.533, -3.04, 21.201], [-0.69, -2.113, 21.201], [-7.032, -6.752, 21.201], [-4.189, -5.824, 21.201], [-1.346, -4.896, 21.201], [-7.688, -9.536, 21.201], [-4.845, -8.608, 21.201], [-2.002, -7.68, 21.201], [-8.344, -12.319, 21.201], [-5.501, -11.391, 21.201], [-2.658, -10.463, 21.201], [-9.001, -15.103, 21.201], [-6.158, -14.175, 21.201], [-3.314, -13.247, 21.201], [-9.657, -17.886, 21.201], [-6.814, -16.958, 21.201], [-3.97, -16.031, 21.201], [-3.023, -4.587, 23.568], [-8.053, -3.659, 23.568], [-5.21, -2.731, 23.568], [-3.679, -7.37, 23.568], [-8.709, -6.443, 23.568], [-5.866, -5.515, 23.568], [-4.335, -10.154, 23.568], [-9.365, -9.226, 23.568], [-6.522, -8.298, 23.568], [-4.991, -12.938, 23.568], [-10.021, -12.01, 23.568], [-7.178, -11.082, 23.568], [-5.647, -15.721, 23.568], [-10.677, -14.793, 23.568], [-7.834, -13.866, 23.568], [-6.303, -18.505, 23.568], [-11.333, -17.577, 23.568], [-8.49, -16.649, 23.568]]}, "structure_relaxed_by_DFT": {"cell_angstrom": [[-7.873, 0.0, 0.0], [-3.937, -16.702, 0.0], [0.0, 0.0, 29.068]], "elements": ["Na", "Na", "Na", "Na", "Na", "Na", "Cl", "Cl", "Cl", "Cl", "Cl", "Cl", "Na", "Na", "Na", "Na", "Na", "Na", "Cl", "Cl", "Cl", "Cl", "Cl", "Cl", "Na", "Na", "Na", "Na", "Na", "Na", "Cl", "Cl", "Cl", "Cl", "Cl", "Cl", "Na", "Na", "Na", "Na", "Na", "Na", "Cl", "Cl", "Cl", "Cl", "Cl", "Cl", "Na", "Na", "Na", "Na", "Na", "Na", "Cl", "Cl", "Cl", "Cl", "Cl", "Cl", "Au", "Au", "Au", "Au", "Au", "Au", "Au", "Au", "Au", "Au", "Au", "Au", "Au", "Au", "Au", "Au", "Au", "Au", "Au", "Au", "Au", "Au", "Au", "Au", "Au", "Au", "Au", "Au", "Au", "Au", "Au", "Au", "Au", "Au", "Au", "Au", "Au", "Au", "Au", "Au", "Au", "Au", "Au", "Au", "Au", "Au", "Au", "Au", "Au", "Au", "Au", "Au", "Au", "Au", "Au", "Au", "Au", "Au", "Au", "Au", "Au", "Au", "Au", "Au", "Au", "Au", "Au", "Au", "Au", "Au", "Au", "Au"], "positions_angstrom": [[-5.91, -8.346, 5.679], [-5.91, -2.779, 5.679], [-1.974, -8.346, 5.679], [-1.974, -2.779, 5.679], [-5.91, -13.913, 5.679], [-9.847, -13.913, 5.679], [-5.898, -11.135, 5.5], [-5.898, -5.568, 5.5], [-9.835, -11.135, 5.5], [-1.961, -5.568, 5.5], [-1.961, -0.0, 5.5], [-5.898, -0.0, 5.5], [-7.864, -11.132, 7.423], [-7.864, -5.565, 7.423], [-3.927, -11.132, 7.423], [-3.927, -5.565, 7.423], [-7.864, -16.699, 7.423], [-11.8, -16.699, 7.423], [-7.873, -8.351, 7.505], [-7.873, -2.783, 7.505], [-3.937, -8.351, 7.505], [-3.937, -2.783, 7.505], [-7.873, -13.918, 7.505], [-3.937, -13.918, 7.505], [-5.905, -8.351, 9.481], [-5.905, -2.784, 9.481], [-1.968, -8.351, 9.481], [-1.968, -2.784, 9.481], [-5.905, -13.918, 9.481], [-9.842, -13.918, 9.481], [-5.905, -11.134, 9.481], [-5.905, -5.567, 9.481], [-9.842, -11.134, 9.481], [-1.968, -5.567, 9.481], [-1.968, 0.0, 9.481], [-5.905, 0.0, 9.481], [-7.885, -11.138, 11.498], [-7.877, -5.567, 11.494], [-3.95, -11.143, 11.501], [-3.927, -5.565, 11.498], [-7.86, -16.7, 11.499], [-3.925, -16.693, 11.503], [-7.874, -8.349, 11.498], [-7.877, -2.783, 11.491], [-3.934, -8.35, 11.492], [-3.933, -2.787, 11.499], [-7.872, -13.918, 11.49], [-3.935, -13.917, 11.5], [-5.887, -8.362, 13.393], [-5.924, -2.771, 13.388], [-1.975, -8.343, 13.404], [-1.961, -2.791, 13.414], [-5.916, -13.909, 13.411], [-9.824, -13.928, 13.41], [-5.934, -11.128, 13.429], [-5.901, -5.561, 13.452], [-9.866, -11.156, 13.45], [-1.958, -5.571, 13.432], [-1.947, 0.015, 13.441], [-5.875, -0.001, 13.438], [-3.066, -4.507, 16.328], [-8.095, -3.559, 16.321], [-5.247, -2.65, 16.368], [-3.727, -7.314, 16.325], [-8.75, -6.365, 16.316], [-5.904, -5.442, 16.277], [-4.374, -10.06, 16.34], [-9.402, -9.133, 16.364], [-6.591, -8.231, 16.37], [-5.029, -12.87, 16.337], [-10.064, -11.937, 16.289], [-7.212, -11.015, 16.326], [-5.688, -15.642, 16.303], [-10.738, -14.709, 16.349], [-7.881, -13.792, 16.306], [-6.365, -18.444, 16.352], [-11.376, -17.514, 16.34], [-8.534, -16.565, 16.323], [-4.724, -4.262, 18.706], [-1.871, -3.327, 18.724], [-6.904, -2.389, 18.727], [-5.372, -7.021, 18.703], [-2.531, -6.1, 18.7], [-7.554, -5.175, 18.681], [-6.029, -9.822, 18.724], [-3.188, -8.889, 18.728], [-8.219, -7.949, 18.733], [-6.685, -12.596, 18.709], [-3.833, -11.671, 18.695], [-8.872, -10.749, 18.698], [-7.345, -15.383, 18.698], [-4.51, -14.462, 18.72], [-9.524, -13.517, 18.706], [-7.997, -18.156, 18.723], [-5.158, -17.233, 18.703], [-10.187, -16.305, 18.709], [-6.37, -3.984, 21.051], [-3.527, -3.056, 21.051], [-0.684, -2.128, 21.051], [-7.026, -6.768, 21.051], [-4.183, -5.84, 21.051], [-1.34, -4.912, 21.051], [-7.683, -9.551, 21.051], [-4.84, -8.623, 21.051], [-1.996, -7.696, 21.051], [-8.339, -12.335, 21.051], [-5.496, -11.407, 21.051], [-2.652, -10.479, 21.051], [-8.995, -15.118, 21.051], [-6.152, -14.191, 21.051], [-3.309, -13.263, 21.051], [-9.651, -17.902, 21.051], [-6.808, -16.974, 21.051], [-3.965, -16.046, 21.051], [-3.017, -4.603, 23.418], [-8.047, -3.675, 23.418], [-5.204, -2.747, 23.418], [-3.673, -7.386, 23.418], [-8.703, -6.458, 23.418], [-5.86, -5.53, 23.418], [-4.329, -10.17, 23.418], [-9.359, -9.242, 23.418], [-6.516, -8.314, 23.418], [-4.985, -12.953, 23.418], [-10.015, -12.026, 23.418], [-7.172, -11.098, 23.418], [-5.641, -15.737, 23.418], [-10.672, -14.809, 23.418], [-7.828, -13.881, 23.418], [-6.298, -18.521, 23.418], [-11.328, -17.593, 23.418], [-8.484, -16.665, 23.418]]}, "run_times": ["search of a film's placings with PET-MAD (132 atoms): 58 s on 16 vCPUs (AMD EPYC).", "r²SCAN+rVV10 relaxation of a slab, 5 runs (60 to 132 atoms): 29 to 503 s each on 16 vCPUs (AMD EPYC, Intel Xeon).", "r²SCAN+rVV10 levels of a slab (132 atoms): 479 s on 16 vCPUs (Intel Xeon)."]}